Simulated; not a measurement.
{"formula": "Zn4In", "space_group": "Cmcm", "property": "relaxed structure and formation energy", "method": {"name": "r²SCAN", "program": "dft", "known_error": "On alloys and other crystals with few anions or none in our tests, it missed measured formation enthalpies by 0.05 eV per atom and volumes by 1.5% on average. Its competing phases and elements may have used any of our builds. Put on one zero, their energies agreed within 0.13 meV per atom in nine of ten, but about one magnetic run in fifty ended in another state."}, "notes": ["A learned potential took the relaxation's first steps, and DFT finished it. No distortion of lower symmetry was looked for, except any that an order of spins or orbitals brings, so the crystal may be unstable against one.", "The hull is built from a list of measured and predicted phases of these elements, in the same method. Most of those were relaxed by a learned potential and then loosely by DFT, which in a few left the potential's cell as it was.", "The states at the Fermi level are averaged over about 0.1 eV.", "A label such as Zn1 counts that element's sites, in the structure's order.", "The formation energy is relative to hcp Zn and tetragonal In.", "Our list of phases has no other structure of this formula, so none was compared."], "values": {"formation_energy_eV_per_atom": 0.066, "energy_above_hull_meV_per_atom": 69, "cohesive_energy_eV_per_atom": 1.59, "band_gap_eV": 0.0, "states_at_fermi_level_per_eV_per_atom": 0.32, "unenhanced_sommerfeld_coefficient_mJ_per_K2_per_mol_of_atoms": 0.75, "density_g_per_cm3": 7.43, "volume_Å3_per_atom": 16.83, "magnetic_order": "none", "dimensions_of_bonding": 3, "is_polar": false, "nearest_neighbours_Å": {"Zn–Zn": 2.6, "Zn–In": 2.86}, "neighbours": {"Zn1": "8 Zn (4 at 2.68, 2 at 2.71 and 2 at 3.01 Å) and 4 In at 3.09 Å [cuboctahedron]", "Zn2": "10 Zn (4 at 2.63, 4 at 2.68 and 2 at 3.01 Å) and 1 In at 2.86 Å", "Zn3": "8 Zn at 2.60 to 3.01 Å and 3 In (1 at 2.96 and 2 at 3.05 Å)", "In": "11 Zn at 2.86 to 3.09 Å and 2 In at 3.01 Å"}, "lowest_mixture_of_other_formulas": [{"formula": "Zn", "share_of_atoms": 0.7}, {"formula": "ZnIn2", "space_group": "Fm-3m", "share_of_atoms": 0.3, "formation_energy_eV_per_atom": -0.011, "structure_is_from": "Alexandria"}], "energy_above_that_mixture_meV_per_atom": 69}, "structure": {"cell": {"a": 3.013, "b": 14.196, "c": 7.868}, "sites": [["Zn", "4a", 0, 0, 0], ["Zn", "4c", 0, 0.4282, 0.25], ["Zn", "8f", 0, 0.1866, 0.5716], ["In", "4c", 0, 0.63, 0.25]], "relaxed_in": "r²SCAN", "before_relaxation": {"source": "a calculated one from the Alexandria database", "space_group": "Cmcm", "cell": {"a": 3.05, "b": 14.892, "c": 7.766}, "sites": [["Zn", "4a", 0, 0, 0], ["Zn", "4c", 0, 0.4289, 0.25], ["Zn", "8f", 0, 0.1873, 0.5736], ["In", "4c", 0, 0.6317, 0.25]]}}, "notes_on_the_results": {"notes": ["The relaxed crystal is itself among the listed phases, one from Alexandria.", "No lower state came from starting with parallel spins."]}, "run_times": {"relaxation_and_ground_state": ["The learned potential PET-MAD, first guess at the structure, which DFT may not use (10 atoms): 11 s on 4 vCPUs (AMD EPYC).", "r²SCAN single point, 5 runs (10 atoms): from 10 s (81 k-points, spin-polarised) to 21 s (540 k-points) on 4 vCPUs, summing to 76 s.", "r²SCAN relaxation (10 atoms, 240 k-points, 8 steps): 14 s on 16 vCPUs (AMD EPYC).", "r²SCAN relaxation (10 atoms, 540 k-points, 7 steps): 59 s on 4 vCPUs (AMD EPYC).", "r²SCAN single point with band energies (10 atoms, 270 k-points, bands at 244 k-points): 84 s on 4 vCPUs (AMD EPYC).", "Together these used 19 vCPU-minutes."]}}